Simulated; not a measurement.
{"step": "NH3* → NH2* + H*", "covered_by": "CO*, 14 in the cell, or 12.5 a nm²", "face": "Mo(110)", "about": "Part of a network of reactions for the thermal atomic layer deposition of Mo on itself. The slab was cut from the crystal at rev-vdW-DF2's lattice (a = 3.149 Å), and is 6.7 Å thick, with its lowest 50% of atoms held. In rev-vdW-DF2's tests of this slab with Cl, CO and an adatom, a finer k-mesh than the energies' moved an energy of adsorption by up to 0.03 eV (1.5%), a wider cell (where the site was the same) by 0.02 eV (0.8%), and more held layers by 0.02 eV (0.9%), where the percentages are of those energies' mean size. ", "method": "Plane-wave PAW DFT in our DFT code. rev-vdW-DF2 made the structures and vibrations, from starts that learned potentials proposed, and r²SCAN+rVV10, optB88-vdW and RPBE are single points on those structures. optB88-vdW is close kin to rev-vdW-DF2, so their agreement shows little. RPBE has no dispersion, so it binds large fragments too weakly, to the slab and to each other. A star marks what is adsorbed. Energies are electronic, with no zero-point energy unless they say so. PET-MAD ran with D3 dispersion. The slab is Mo64, with its lowest 32 atoms held, in a cell of 1.12 nm² by 22.5 Å, with a dipole correction. Its k-mesh is 2×2 shifted for structures and 3×3 for energies, which are extrapolated from a Gaussian smearing of 0.2 eV. Each energy had a search for lower electronic states. rev-vdW-DF2's also tested for a magnet, and the other methods have spin only where it found one. In a bond or a structure the slab's atoms are marked (s) and the layer's (l), and z is from the slab's highest atom under the layer alone. Atoms count as bonded within 1.22 times the sum of their covalent radii plus 0.1 Å, and hollows of different stacking aren't told apart. Wavenumbers are with the slab held still, so by the reduced mass the stretch of a bond to one of its atoms is too low, by up to about half where that atom is much the lighter. The layer is held still too, so the stretch of a heavy atom's bond to one of its light atoms can be several times too low. The layer's copies are spectators, and whatever the equation names is added to them. Every structure has that same count, which stay whole on the slab but are arranged anew, and its energy is taken against the layer alone, as its own search arranged it, which needn't be the lowest way. What is added can squeeze the spectators into the rest of a small cell, which can cost more than on a wide face at this coverage. Only a metal atom that is added, bare or in a complex, may bond to spectators, and not if one of its ligands is their like. Any other bond to one counts as another species, and so as another step. Whether such a layer would form, or last at a process's temperature, isn't tested here. Each reactant and product is at its lowest found, in a cell of its own with the whole layer.", "the_layer_alone_in_rev-vdW-DF2": {"copies_by_their_bonds": {"C to 1 Mo": 6, "C to 2 Mo": 4, "C to 3 Mo": 4}}, "search": "The learned potential PET-MAD began 18 scans and 40 guesses with the bonds half made, tried tops in 112 further arrangements of the spectators, and refined the lowest. DFT tried 3 of its lowest paths, and a lower one may exist. Moves between sites, of the spectators too, are taken to be faster than the step.", "known_errors": ["Against 15 barriers of small molecules on Ru, Rh, Ir and NiAl, derived from measurements (three are those of functionals that match molecular beams, one of them RPBE), the mean absolute error was 0.41 eV (46% of the mean size) in rev-vdW-DF2, 0.50 (55%) in r²SCAN+rVV10, 0.35 (39%) in optB88-vdW and 0.16 (18%) in RPBE. On average rev-vdW-DF2 put the 7 from the gas 0.56 eV (77%) too low, the 5 splittings on the surface 0.29 eV (31%) too low and the 3 recombinations 0.28 eV (22%) too high. In rev-vdW-DF2, 29 differences between them of over 0.2 eV (0.87 on average) were 58% off, and 86% had the right sign. So rev-vdW-DF2 missed our pass mark (0.2 eV and 25%, with differences under 50% off and 85% right in sign). RPBE met it. Trends between faces are barely tested. No measured case had a halogen, a precursor or a large ligand, or was on Mo or a silicide.", "That check is of clean faces. Among spectators only two values were checked, water's binding among O on Ru and CO's barrier to burning among O on Rh (with 0.44 of a layer, against the measured 0.5), and the mean absolute error was 0.18 eV (20% of the mean size) in rev-vdW-DF2, 0.33 (37%) in r²SCAN+rVV10, 0.18 (21%) in optB88-vdW and 0.27 (30%) in RPBE. These are too few for a pass.", "A lower arrangement may exist. A fragment that is no step's reactant has seldom had such a start.", "Of 161 random states and tops on covered faces, a search twice as long from another seed found one lower by over 0.1 eV for 29 (18%), by 1.12 eV at most, and only a higher one for 25. It found one for 1 of the 2 that had none.", "In 14 random cases with no spin in the narrower cells, VASP's r²SCAN+rVV10 gave the saddles' heights over their two ends within 0.008 eV of this program's on average (1.0% of their mean size), and 0.04 eV at worst."], "outcome": "The top is a saddle that was converged on DFT's forces, with a negative curvature along its mode. DFT relaxations from its two sides gave the structures before and after it. Those could stop at 0.05 eV/Å, so either may be a shelf and no true minimum.", "top_above_the_reactants_eV": {"covered": {"rev-vdW-DF2": 1.12, "r²SCAN+rVV10": 1.15, "optB88-vdW": 1.23, "RPBE": 1.27, "range": "0.15 eV, 13% of their mean size (0.11 eV without RPBE)"}, "clean": {"rev-vdW-DF2": 0.76, "r²SCAN+rVV10": 0.78, "optB88-vdW": 0.82, "RPBE": 0.92}}, "top_above_the_free_molecule_eV": {"covered": {"rev-vdW-DF2": 0.12, "r²SCAN+rVV10": -0.24, "optB88-vdW": 0.38, "RPBE": 1.52, "range": "1.76 eV, 312% of their mean size (0.62 eV without RPBE)", "signs": "differ"}, "clean": {"rev-vdW-DF2": -0.35, "r²SCAN+rVV10": -0.44, "optB88-vdW": -0.3, "RPBE": 0.26}}, "top_above_the_products_eV": {"covered": {"rev-vdW-DF2": 1.21, "r²SCAN+rVV10": 1.51, "optB88-vdW": 1.13, "RPBE": 1.02, "range": "0.49 eV, 40% of their mean size (0.38 eV without RPBE)"}, "clean": {"rev-vdW-DF2": 1.59, "r²SCAN+rVV10": 1.68, "optB88-vdW": 1.64, "RPBE": 1.57}}, "reaction_energy_eV": {"covered": {"rev-vdW-DF2": -0.09, "r²SCAN+rVV10": -0.35, "optB88-vdW": 0.1, "RPBE": 0.25, "range": "0.60 eV, 304% of their mean size (0.45 eV without RPBE)", "signs": "differ"}, "clean": {"rev-vdW-DF2": -0.83, "r²SCAN+rVV10": -0.9, "optB88-vdW": -0.82, "RPBE": -0.65}}, "rise_of_the_top_from_the_clean_face_eV": {"rev-vdW-DF2": 0.47, "r²SCAN+rVV10": 0.19, "optB88-vdW": 0.68, "RPBE": 1.26, "range": "1.07 eV, 165% of their mean size (0.49 eV without RPBE)", "signs": "agree"}, "rates": {"about": "By transition-state theory, at kT/h over the highest in free energy of the top and the two sides, with no tunnelling, diffusion or count of equivalent paths. Where two fragments meet, a constant is per site, and is to be multiplied by both coverages. The adsorbate's atoms vibrate harmonically on a rigid slab, with imaginary modes and those under 50 cm⁻¹ raised to that, which understates the entropy of what is loosely bound. They leave out the layer's own vibrations and the entropy of its arrangements.", "°C": [200, 300, 400], "forward": {"rev-vdW-DF2_zero_point_change_to_the_top_eV": -0.19, "rev-vdW-DF2_prefactor_over_the_top_at_300_°C_per_s": "4.3e+12", "log10_rate_constant_per_s": {"rev-vdW-DF2": [2.7, 4.5, 5.7], "r²SCAN+rVV10": [2.3, 4.1, 5.4], "optB88-vdW": [1.5, 3.5, 4.9], "RPBE": [1.0, 3.1, 4.6], "range": [1.7, 1.4, 1.1], "range_without_RPBE": [1.2, 1.0, 0.8]}}, "backward": {"rev-vdW-DF2_zero_point_change_to_the_top_eV": -0.05, "rev-vdW-DF2_prefactor_over_the_top_at_300_°C_per_s": "1.4e+13", "log10_rate_constant_per_s": {"rev-vdW-DF2": [0.7, 2.9, 4.5], "r²SCAN+rVV10": [-2.5, 0.3, 2.3], "optB88-vdW": [1.5, 3.6, 5.1], "RPBE": [2.7, 4.6, 5.9], "range": [5.2, 4.3, 3.6], "range_without_RPBE": [4.0, 3.3, 2.8]}}, "from_the_gas": {"about": "Of an ideal gas that is trapped at every collision, and then either leaves or takes this step, on 15 sites a nm². It assumes a free way to where the path begins, which may be a ready hole in the layer, so the real chance may be orders of magnitude lower.", "collisions_per_site_and_s_at_10_Pa": [20000.0, 18000.0, 16000.0], "log10_chance_per_collision_if_the_way_in_is_free": {"rev-vdW-DF2": [-4.5, -4.3, -4.2], "r²SCAN+rVV10": [-0.7, -1.2, -1.5], "optB88-vdW": [-7.3, -6.7, -6.2], "RPBE": [-19.4, -16.7, -14.7], "range": [18.7, 15.5, 13.2], "range_without_RPBE": [6.6, 5.5, 4.7]}}}, "in_rev-vdW-DF2": {"apart": {"NH3*": "N to 1 Mo", "H*": "H to 3 Mo", "NH2*": "N to 2 Mo"}, "along_the_path": {"before": {"eV_against_the_top_on_the_structures_mesh": -0.94, "parting_N1–H3_Å": 1.03, "bonded": "N to 1 Mo"}, "top": {"eV_against_the_top_on_the_structures_mesh": 0.0, "parting_N1–H3_Å": 1.41, "bonded": "N to 2 Mo; H to 1 Mo"}, "after": {"eV_against_the_top_on_the_structures_mesh": -1.13, "parting_N1–H3_Å": 2.76, "bonded": "N to 2 Mo; H to 3 Mo"}}, "at_the_top": {"bonds_to_the_slab_Å": {"N1–Mo(s)": [2.26, 2.28], "H3–Mo(s)": [1.88]}, "own_bonds_Å": {"N1–H2": 1.03, "N1–H4": 1.03}, "bader_charge_e": -0.22, "bader_charges_e": {"N1": -1.11, "H2": 0.41, "H3": 0.05, "H4": 0.43}, "work_function_eV": {"the_layer_alone": 6.69, "with_it": 6.81}, "wavenumbers_cm-1": "1287i 268 356 462 530 682 929 982 1525 1610 3266 3353", "to_the_nearest_spectators_Å": ["H4–O(l) 2.06", "H4–O(l) 2.09", "H2–C(l) 2.21"], "structure_Å": "N1 0.00 0.00 1.70; H2 0.29 0.82 2.24; H3 -1.22 0.66 1.42; H4 -0.10 -0.75 2.40; Mo(s) -1.30 -0.40 -0.13; Mo(s) 1.34 -0.45 -0.07; O(l) 1.20 -2.31 2.78; O(l) -1.51 -2.26 2.73; C(l) -0.26 2.86 1.60"}}, "notes": ["In RPBE the reactant lies above the free molecule at this structure, so barriers and rates from that state mean little there."], "doubts": ["The barrier to getting through the layer from the gas has no estimate here, and may be what limits this step."], "run_times": ["a search for a fragment's layers with the learned potential PET-MAD (104 atoms): 2,762 s on 16 vCPUs (AMD EPYC).", "anneals by molecular dynamics, and relaxations with a learned potential, and not DFT (92 atoms): 118 s on one shared H100.", "relaxations with a learned potential, and not DFT (92 atoms): 1 s on one shared H100.", "rev-vdW-DF2 relaxation of a slab in our DFT code, 4 runs (92 atoms): 68 to 89 s each on 16 vCPUs (AMD EPYC).", "rev-vdW-DF2 single point on a slab in our DFT code, with a search for lower electronic states, 3 runs (92 to 96 atoms): 21 to 305 s each on 16 vCPUs (AMD EPYC).", "a search for a fragment's poses with the learned potential PET-MAD (68 atoms): 48 s on 16 vCPUs (AMD EPYC).", "a search for a step's saddles with the learned potential PET-MAD, 2 runs (68 to 96 atoms): 505 to 1,055 s each on 16 vCPUs (AMD EPYC).", "a search for a fragment's poses among spectators with the learned potential PET-MAD (96 atoms): 385 s on 16 vCPUs (AMD EPYC).", "rev-vdW-DF2 search for a saddle and its ends in our DFT code, with the learned potential PET-MAD choosing the steps (96 atoms): 1,057 s on 16 vCPUs (AMD EPYC).", "r²SCAN+rVV10 single point on a slab in our DFT code, with a search for lower electronic states, 2 runs (92 to 96 atoms): 139 to 919 s each on 16 vCPUs (AMD EPYC, Intel Xeon).", "optB88-vdW single point on a slab in our DFT code, with a search for lower electronic states, 2 runs (92 to 96 atoms): 37 to 131 s each on 16 vCPUs (AMD EPYC, Intel Xeon).", "RPBE single point on a slab in our DFT code, with a search for lower electronic states, 2 runs (92 to 96 atoms): 35 to 37 s each on 16 vCPUs (AMD EPYC).", "rev-vdW-DF2 force constants of an adsorbate by finite differences in our DFT code (96 atoms): 345 s on 16 vCPUs (AMD EPYC)."]}